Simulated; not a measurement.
{"formula": "CoF2", "space_group": "P4_2/mnm", "property": "Bader charges", "method": {"name": "r²SCAN+U (U = 2.3 eV on Co), with Bader's analysis of the density", "program": "our DFT code", "known_error": "In our tests on over 100 crystals, our DFT code's and VASP's mean charges of an element differed by 0.01 e in the median, and by about 0.3 e at most, in perchlorates, where our DFT code's match a calculation with all the electrons."}, "notes": ["A Bader charge is not an oxidation state: in a salt it's usually smaller, and in an alloy it also counts how the atoms share the space.", "Our own script averages the atoms' charges, and gives any maximum of the density on a bond between two like atoms of a non-metal or metalloid to those atoms.", "The remaining notes are on the crystal's structure and ground state.", "In our tests on five chlorides and bromides, the gap in r²SCAN with a U was up to 1.5 eV too narrow. We have tested no fluoride, whose gap may be several eV too narrow.", "r²SCAN+U can choose the wrong magnetic order, or give one to a crystal that really has none."], "values": {"mean_charges_e": {"Co": 1.56, "F": -0.78}, "mean_basin_volumes_Å3": {"Co": 9.3, "F": 12.9}}, "structure": {"cell": {"a": 4.684, "c": 3.2}, "sites": [["Co", "2a", 0, 0, 0], ["F", "4f", 0.3046, 0.3046, 0]], "relaxed_in": "r²SCAN+U (U = 2.3 eV on Co)", "starting_structure": "a measured one from the Crystallography Open Database"}, "ground_state": {"method": "r²SCAN+U", "program": "our DFT code", "energy_above_hull_meV_per_atom": 0, "magnetic_order": "antiferromagnetic"}, "run_times": {"this_property": ["Our DFT code, r²SCAN+U single point with Bader charges (6 atoms, 512 k-points, spin-polarised): 27 s on 4 vCPUs (AMD EPYC)."]}}